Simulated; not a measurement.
{"formula": "La2Pd9Ga", "space_group": "Cmmm", "property": "relaxed structure and formation energy", "method": {"name": "r²SCAN", "program": "dft", "known_error": "On alloys and other crystals with few anions or none in our tests, it missed measured formation enthalpies by 0.05 eV per atom and volumes by 1.5% on average. Its competing phases and elements may have used any of our builds. Put on one zero, their energies agreed within 0.13 meV per atom in nine of ten, but about one magnetic run in fifty ended in another state."}, "notes": ["A learned potential took the relaxation's first steps, and DFT finished it. No distortion of lower symmetry was looked for, except any that an order of spins or orbitals brings, so the crystal may be unstable against one.", "The hull is built from a list of measured and predicted phases of these elements, in the same method. Most of those were relaxed by a learned potential and then loosely by DFT, which in a few left the potential's cell as it was.", "In our tests the cohesive energies of 22 transition metals missed by 0.4 eV per atom on average, and a compound carries its elements' errors in proportion.", "The states at the Fermi level are averaged over about 0.1 eV.", "A label such as Pd1 counts that element's sites, in the structure's order.", "The formation energy is relative to double hcp La, fcc Pd (ferromagnetic in r²SCAN, unlike the real metal; the moments lower that metal by about 10 meV per Pd atom) and α-Ga.", "Our list of phases has no other structure of this formula, so none was compared."], "structure": {"cell": {"a": 5.474, "b": 8.981, "c": 8.952}, "sites": [["La", "4k", 0, 0, 0.2346], ["Pd", "2b", 0.5, 0, 0], ["Pd", "4e", 0.25, 0.25, 0], ["Pd", "4f", 0.25, 0.25, 0.5], ["Pd", "8n", 0, 0.339, 0.2545], ["Ga", "2c", 0.5, 0, 0.5]], "relaxed_in": "r²SCAN", "before_relaxation": {"source": "a guess, made by putting other elements into another crystal's structure, and relaxing or resizing it with learned potentials", "space_group": "Cmmm", "cell": {"a": 5.469, "b": 8.999, "c": 8.977}, "sites": [["La", "4k", 0, 0, 0.2331], ["Pd", "2b", 0.5, 0, 0], ["Pd", "4e", 0.25, 0.25, 0], ["Pd", "4f", 0.25, 0.25, 0.5], ["Pd", "8n", 0, 0.339, 0.2545], ["Ga", "2c", 0.5, 0, 0.5]]}}, "values": {"formation_energy_eV_per_atom": -0.721, "energy_above_hull_meV_per_atom": 6, "cohesive_energy_eV_per_atom": 4.69, "band_gap_eV": 0.0, "states_at_fermi_level_per_eV_per_atom": 0.42, "unenhanced_sommerfeld_coefficient_mJ_per_K2_per_mol_of_atoms": 1.0, "density_g_per_cm3": 9.85, "volume_Å3_per_atom": 18.34, "magnetic_order": "none", "dimensions_of_bonding": 3, "is_polar": false, "nearest_neighbours_Å": {"Pd–Ga": 2.63, "Pd–Pd": 2.63, "La–Pd": 3.05}, "neighbours": {"La": "16 Pd at 3.05 to 3.54 Å and 2 Ga at 3.62 Å", "Pd1": "8 Pd (4 at 2.63 and 4 at 2.70 Å) and 4 La at 3.45 Å [icosahedron]", "Pd2": "8 Pd (2 at 2.63, 2 at 2.74 and 4 at 2.78 Å) and 4 La at 3.37 Å [icosahedron]", "Pd3": "2 Ga at 2.63 Å, 6 Pd (4 at 2.71 and 2 at 2.74 Å) and 4 La at 3.54 Å [distorted icosahedron]", "Pd4": "1 Ga at 2.63 Å, 8 Pd at 2.70 to 3.17 Å and 3 La (1 at 3.05 and 2 at 3.10 Å)", "Ga": "8 Pd at 2.63 Å and 4 La at 3.62 Å [distorted icosahedron]"}, "lowest_mixture_of_other_formulas": [{"formula": "La8Pd24Ga", "space_group": "Pm-3m", "share_of_atoms": 0.458, "formation_energy_eV_per_atom": -0.86, "structure_is_by_analogy": true}, {"formula": "LaPd5", "space_group": "P6/mmm", "share_of_atoms": 0.333, "formation_energy_eV_per_atom": -0.594, "structure_is_from": "the Materials Project"}, {"formula": "Pd2Ga", "space_group": "Pnma", "share_of_atoms": 0.208, "formation_energy_eV_per_atom": -0.645, "structure_is_from": "the Materials Project"}], "energy_above_that_mixture_meV_per_atom": 6}, "notes_on_the_results": {"notes": ["The relaxed crystal is itself among the listed phases, one built by analogy with a form of La₂Ni₉Al.", "No lower state came from starting with parallel spins."]}, "run_times": {"relaxation_and_ground_state": ["The learned potential PET-MAD, first guess at the structure, which DFT may not use (12 atoms): 12 s on 4 vCPUs (AMD EPYC).", "r²SCAN single point, 5 runs (12 atoms): from 12 s (144 k-points, light settings) to 27 s (384 k-points) on 4 vCPUs (AMD EPYC), summing to 1.7 min.", "r²SCAN relaxation, 2 runs (12 atoms): 14 s (180 k-points, 5 steps) and 21 s (384 k-points, 4 steps) on 16 vCPUs (AMD EPYC).", "r²SCAN single point with band energies (12 atoms, 180 k-points, bands at 193 k-points): 21 s on 16 vCPUs (AMD EPYC).", "Together these used 23 vCPU-minutes."]}}